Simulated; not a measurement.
{"formula": "C18H28Br2O2", "space_group": "P-1", "property": "relaxed structure and formation energy", "method": {"name": "r²SCAN+rVV10", "program": "dft", "known_error": "On molecular and organic crystals with hydrogen in our tests, none with a Hubbard U, it put 14 formation energies 0.1 eV per atom below their measured enthalpies, and made volumes 5% too small, on average. Its competing phases and elements may have used any of our builds. Put on one zero, their energies agreed within 0.13 meV per atom in nine of ten, but about one magnetic run in fifty ended in another state."}, "notes": ["A learned potential took the relaxation's first steps, and DFT finished it. No distortion of lower symmetry was looked for, except any that an order of spins or orbitals brings, so the crystal may be unstable against one.", "The hull is built from a list of measured and predicted phases of these elements, in the same method. Most of those were relaxed by a learned potential and then loosely by DFT, which in a few left the potential's cell as it was.", "The formation energy leaves out zero-point energy, which matters with so much hydrogen.", "The cohesive energy is relative to free atoms, and not to free molecules.", "An organic compound can lie far above the hull and still keep, since its bonds change only over high barriers.", "The groups are judged by their atoms' distances, and leave out bonds to metals.", "A label such as C1 counts that element's sites, in the structure's order.", "The formation energy is relative to graphite, H₂ molecules, O₂ molecules and solid Br₂.", "Our list of phases has no other structure of this formula, so none was compared.", "In a crystal of molecules, the gap in r²SCAN+rVV10 was typically 35 to 45% narrower than by G₀W₀ in our tests."], "structure": {"cell": {"a": 6.729, "b": 7.939, "c": 9.62, "alpha": 109.57, "beta": 107.35, "gamma": 95.96}, "sites": [["C", "2i", 0.0267, 0.0001, 0.3647], ["C", "2i", 0.0791, 0.5212, 0.2341], ["C", "2i", 0.1034, 0.566, 0.7314], ["C", "2i", 0.1638, 0.097, 0.6451], ["C", "2i", 0.194, 0.099, 0.5082], ["C", "2i", 0.2746, 0.6248, 0.3831], ["C", "2i", 0.3013, 0.6692, 0.8783], ["C", "2i", 0.4515, 0.7173, 0.3488], ["C", "2i", 0.4717, 0.7751, 0.8456], ["H", "2i", 0.0249, 0.6144, 0.176], ["H", "2i", 0.0488, 0.6605, 0.6752], ["H", "2i", 0.1227, 0.4136, 0.1496], ["H", "2i", 0.1452, 0.4598, 0.6446], ["H", "2i", 0.2309, 0.7284, 0.4701], ["H", "2i", 0.255, 0.7642, 0.9693], ["H", "2i", 0.2872, 0.1716, 0.7597], ["H", "2i", 0.3335, 0.5293, 0.4368], ["H", "2i", 0.3662, 0.5716, 0.9277], ["H", "2i", 0.4001, 0.818, 0.2991], ["H", "2i", 0.3853, 0.1545, 0.0491], ["H", "2i", 0.4113, 0.8787, 0.8039], ["H", "2i", 0.4792, 0.3145, 0.2462], ["H", "2i", 0.5027, 0.6159, 0.2652], ["O", "2i", 0.3721, 0.1902, 0.5048], ["Br", "2i", 0.0659, -0.0039, 0.1772]], "relaxed_in": "r²SCAN+rVV10", "before_relaxation": {"source": "a measured one from the Crystallography Open Database", "space_group": "P-1", "cell": {"a": 6.803, "b": 8.117, "c": 9.659, "alpha": 108.27, "beta": 106.91, "gamma": 96.94}, "sites": [["C", "2i", 0.0291, 0.0058, 0.3667], ["C", "2i", 0.0838, 0.5319, 0.2338], ["C", "2i", 0.0999, 0.5584, 0.7346], ["C", "2i", 0.1616, 0.0909, 0.6435], ["C", "2i", 0.1935, 0.0979, 0.5096], ["C", "2i", 0.2758, 0.6304, 0.3821], ["C", "2i", 0.2929, 0.657, 0.8815], ["C", "2i", 0.4533, 0.7246, 0.3485], ["C", "2i", 0.4673, 0.7625, 0.8518], ["H", "2i", 0.0369, 0.6177, 0.1851], ["H", "2i", 0.0526, 0.644, 0.6858], ["H", "2i", 0.1251, 0.4406, 0.1593], ["H", "2i", 0.1407, 0.4669, 0.6598], ["H", "2i", 0.2339, 0.7192, 0.4582], ["H", "2i", 0.2492, 0.7399, 0.9605], ["H", "2i", 0.2698, 0.152, 0.7421], ["H", "2i", 0.3267, 0.5442, 0.4289], ["H", "2i", 0.3494, 0.5696, 0.9243], ["H", "2i", 0.406, 0.8141, 0.3048], ["H", "2i", 0.4101, 0.1817, 0.0518], ["H", "2i", 0.4154, 0.8551, 0.8165], ["H", "2i", 0.4915, 0.3182, 0.2284], ["H", "2i", 0.4967, 0.6373, 0.2724], ["O", "2i", 0.3726, 0.1895, 0.5062], ["Br", "2i", 0.0711, 0.0088, 0.1828]]}}, "values": {"formation_energy_eV_per_atom": -0.178, "energy_above_hull_meV_per_atom": 129, "cohesive_energy_eV_per_atom": 4.44, "band_gap_eV": 3.48, "gap_is_direct": false, "least_direct_gap_eV": 3.55, "density_g_per_cm3": 1.61, "volume_Å3_per_atom": 9.0, "magnetic_order": "none", "covalent_groups_of_non_metals_per_formula_unit": {"C18H28Br2O2": 1}, "dimensions_of_bonding": 0, "is_polar": false, "nearest_neighbours_Å": {"C–H": 1.08, "C–O": 1.35, "C–C": 1.39, "C–Br": 1.89}, "neighbours": {"C1": "2 C at 1.39 and 1.40 Å (123° apart) and 1 Br at 1.89 Å", "C2, C3, C6 and C7": "2 H at 1.10 Å (106 to 107° apart) and 2 C at 1.51 to 1.52 Å (C–C–C 112 to 113°)", "C4": "1 H at 1.08 Å and 2 C at 1.39 and 1.40 Å (C–C–C 120°)", "C5": "1 O at 1.35 Å and 2 C at 1.40 Å", "C8": "2 H at 1.10 Å (109° apart), 1 O at 1.44 Å and 1 C at 1.51 Å (O–C–C 108°)", "C9": "3 H at 1.09 Å and 1 C at 1.52 Å", "H1, H2, H3, H4, H5, H6, H7, H8, H9, H10, H11, H12, H13 and H14": "1 C at 1.08 to 1.10 Å", "O": "2 C at 1.35 and 1.44 Å (118° apart)", "Br": "1 C at 1.89 Å"}, "lowest_mixture_of_other_formulas": [{"formula": "CH4", "space_group": "I-43m", "share_of_atoms": 0.55, "formation_energy_eV_per_atom": -0.258, "structure_is_from": "the Materials Project"}, {"formula": "C", "share_of_atoms": 0.25}, {"formula": "(H3O)Br", "space_group": "R3m", "share_of_atoms": 0.2, "formation_energy_eV_per_atom": -0.827, "structure_is_from": "the Materials Project"}], "energy_above_that_mixture_meV_per_atom": 129}, "measured": ["Measured at 108 K: a = 6.803 Å, b = 8.117 Å, c = 9.659 Å, α = 108.27°, β = 106.91° and γ = 96.94° (Bolton et al., Nature chemistry, 2011; COD 1508159). The relaxed volume is 4.5% smaller. In the measured cell, the relaxed fractional coordinates put every atom but H within 0.14 Å of its measured place, and every H within 0.26 Å. A measured place of H is often rough, above all where it was found with X-rays, which hardly see H and put it too near the atom that it is bonded to."], "notes_on_the_results": {"notes": ["The strongest bonds, judged by their lengths, form separate C₁₈H₂₈O₂Br₂ groups, and the shortest contact between those is H–H at 2.32 Å. Between atoms other than H it is Br–Br at 3.28 Å.", "No moments survive from a start with parallel spins.", "The band gap is indirect, from the zone-boundary point k = (0, 0.5, 0) to the zone-boundary point k = (0.5, 0, 0). The least direct gap lies at the zone-boundary point k = (0, 0.5, 0). Here k is in the reciprocal axes of the conventional cell."]}, "run_times": {"relaxation_and_ground_state": ["The learned potential PET-MAD, first guess at the structure, which DFT may not use (50 atoms): 21 s on 4 vCPUs (Intel Xeon).", "r²SCAN+rVV10 single point (50 atoms, 36 k-points, spin-polarised): 15 s on 16 vCPUs (AMD EPYC).", "r²SCAN+rVV10 relaxation, 3 runs (50 atoms): from 11 s (36 k-points, 2 steps) to 31 s (36 k-points, 12 steps) on 16 vCPUs (AMD EPYC), summing to 61 s.", "r²SCAN+rVV10 single point with band energies, 3 runs (50 atoms, 36 k-points): from 10 s (bands at 15 k-points) to 17 s (bands at 93 k-points) on 16 vCPUs (AMD EPYC), summing to 42 s.", "Together these used 33 vCPU-minutes."]}}